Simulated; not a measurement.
{"material": "PbHfO₃/Ba₀.₅Pb₀.₅SnO₃ on Ba₀.₅Pb₀.₅SnO₃(001)", "family": "junctions of perovskite oxides", "design": {"substrate": "Ba0.5Pb0.5SnO3", "face": "001", "first": "PbHfO3", "second": "Ba0.5Pb0.5SnO3"}, "junction": "PbHfO₃/Ba₀.₅Pb₀.₅SnO₃ on Ba₀.₅Pb₀.₅SnO₃(001)", "structure": "perovskite", "substrate": "Ba₀.₅Pb₀.₅SnO₃", "face": "(001)", "method": {"program": "dft", "version": "0.2.0 for most permittivities and relaxations of superlattices", "settings": "PAW at 520 eV. Each layer is relaxed in r²SCAN as a strained bulk crystal. Its band edges are those of a dielectric-dependent hybrid, which is PBE0 with its share of exact exchange set once to the inverse of the layer's electronic permittivity in r²SCAN. r²SCAN adds the shifts from a finer k-mesh and from spin–orbit coupling. The potentials at the atoms of an r²SCAN superlattice line up the two layers, whose middles are held while the interfaces relax, and the barriers are the mean of its two interfaces'."}, "check_against_measurements": {"summary": "The barrier for holes was compared with five measured junctions (Schafranek et al., 2011; Treske et al., 2015; Baniecki et al., 2017; Kim et al., 2019; Hoffmann et al., 2026), which are too few for a verdict. Two of the five are photoemission values that their authors think 0.3 and 0.4 eV too small, and two more junctions were left out since laboratories disagree. Its mean error was 0.58 eV in a value, more than the measured values' mean size of 0.34 eV, and 0.43 eV in a change between two junctions, which beats predicting no change (0.73 eV) only through one of the five. Two barriers calculated as 1.1 eV were measured as 0.16 and 0.30 eV, and one calculated as −0.54 eV as 0.15 eV. HSE06, which hadn't been chosen beforehand, did better on the same five, with 0.37 eV in a value and 0.16 eV in a change. The barrier for electrons did worse than predicting no change, with a mean error of 1.2 eV on six junctions, whose values were derived from valence offsets and gaps, or from tunnelling fits that their authors call underestimates (Kim et al., 2017 and 2019; Cho et al., 2021). Alloys and the gaps are unchecked.", "properties": {"barrier for holes": {"bar": "missed, with too few cases, an error in a change of 0.43 eV, against a bar of 0.35 and 0.73 for predicting no change, and an error in a value of 0.58 eV, against a bar of 0.17", "least_change_taken_as_resolved": "0.75 eV"}}, "failed": {"barrier for electrons": "an error in a change of 0.83 eV, against a bar of 0.13 and 0.27 for predicting no change"}}, "warnings": "An alloy is one small ordered cell, the interfaces are undoped, and the atoms don't vibrate. Whether a layer could be grown, or would relax its strain, separate or take another structure, is untested. Each bulk layer keeps a centre of inversion, so a ferroelectric is calculated unpolarised. The superlattice's free planes can polarise. In five junctions with a titanate, barring their moves in the plane changed the r²SCAN line-up by up to 0.05 eV. Relaxed in the DFT code's r²SCAN, eleven alloys' lattice constants lay from 0.1% below to 0.8% above the interpolated ones, so an alloy's strains can be out by that much. Two B cations in equal amounts are in rock-salt order, whose gap may be far from a random alloy's. The layers share an AO plane at one interface and a BO₂ plane at the other, and the barriers are the mean of the two. Those planes leave no charge even where the cations' valences differ, so any electron gas is left out.", "definitions": "The barrier for electrons is the second layer's conduction edge less the first's, and that for holes is the first's valence edge less the second's. Of the four methods, the last is the result, and the only one that the check against measurements speaks of. The substrate only sets the lattice in the plane. Strain is positive under tension, against a lattice that in an alloy is interpolated linearly between calculated ones.", "barriers_from_the_first_layer_into_the_second_eV": {"r²SCAN": {"electrons": -1.779, "holes": 0.539}, "HSE06": {"electrons": -1.812, "holes": 0.729}, "dielectric-dependent hybrid": {"electrons": -1.756, "holes": 0.859}, "that hybrid with spin–orbit coupling": {"electrons": -1.393, "holes": 0.858}}, "calculated_alignment": "staggered (type II)", "layers": [{"material": "PbHfO₃", "is_an_ordered_model_of_an_alloy": false, "strains_along_the_cell_vectors_in_the_plane_percent": [-0.22, -0.22], "principal_strains_in_the_plane_percent": [-0.22, -0.22], "strain_along_the_growth_percent": 0.11, "mean_bonds_A": {"Hf–O": 2.088}, "mean_B_O_B_angles_degrees": {"in the plane": 159.0, "across the plane": 159.5}, "electronic_permittivity_r2scan": 5.77, "share_of_exact_exchange": 0.173, "orbitals_of_the_edges_r2scan": {"valence": {"O 2p": 0.763, "Pb 6s": 0.228}, "conduction": {"O 2s": 0.153, "O 2p": 0.068, "Hf 5s": 0.009, "Hf 6s": 0.008, "Hf 5d": 0.083, "Pb 6p": 0.679}}, "gap_eV": {"r²SCAN": 3.205, "HSE06": 3.778, "dielectric-dependent hybrid": 3.925, "that hybrid with spin–orbit coupling": 3.56}, "structure_before_relaxing_A": {"symbols": ["O", "O", "O", "O", "O", "O", "O", "O", "O", "O", "O", "O", "Hf", "Hf", "Hf", "Hf", "Pb", "Pb", "Pb", "Pb"], "cell": [[5.801, 0.0, 0.0], [0.0, 5.801, 0.0], [0.0, 0.0, 8.23305]], "positions": [[1.305225, 1.595275, -0.205832], [4.205725, 1.305225, 0.205832], [1.595275, 4.495775, -0.205832], [4.495775, 4.205725, 0.205832], [0.290042, 0.0, 2.058263], [2.610458, 2.9005, 2.058263], [1.305225, 1.595275, 4.322357], [4.205725, 1.305225, 3.910693], [1.595275, 4.495775, 4.322357], [4.495775, 4.205725, 3.910693], [-0.290042, 0.0, 6.174788], [3.190542, 2.9005, 6.174788], [0.0, 0.0, 0.0], [2.9005, 2.9005, 0.0], [0.0, 0.0, 4.116525], [2.9005, 2.9005, 4.116525], [2.9005, 0.0, 2.058263], [0.0, 2.9005, 2.058263], [2.9005, 0.0, 6.174788], [0.0, 2.9005, 6.174788]]}, "structure_after_relaxing_A": {"symbols": ["O", "O", "O", "O", "O", "O", "O", "O", "O", "O", "O", "O", "Hf", "Hf", "Hf", "Hf", "Pb", "Pb", "Pb", "Pb"], "cell": [[5.801, 0.0, 0.0], [0.0, 5.801, 0.0], [0.0, 0.0, 8.230817]], "positions": [[1.266903, 1.6322, 7.952732], [4.167403, 1.2683, 0.278085], [1.633597, 4.5327, 7.952732], [4.534097, 4.1688, 0.278085], [0.370458, 0.03706, 2.057704], [2.530042, 2.93756, 2.057704], [1.266903, 1.6322, 4.393493], [4.167403, 1.2683, 3.837324], [1.633597, 4.5327, 4.393493], [4.534097, 4.1688, 3.837324], [5.430542, -0.03706, 6.173113], [3.270958, 2.86344, 6.173113], [-0.0, 0.0, -0.0], [2.9005, 2.9005, -0.0], [0.0, 0.0, 4.115408], [2.9005, 2.9005, 4.115408], [2.931259, -0.065603, 2.057704], [-0.030759, 2.834897, 2.057704], [2.869741, 0.065603, 6.173113], [0.030759, 2.966103, 6.173113]]}}, {"material": "Ba₀.₅Pb₀.₅SnO₃", "is_an_ordered_model_of_an_alloy": true, "strains_along_the_cell_vectors_in_the_plane_percent": [0.0, 0.0], "principal_strains_in_the_plane_percent": [0.0, 0.0], "strain_along_the_growth_percent": 0.37, "mean_bonds_A": {"Sn–O": 2.064}, "mean_B_O_B_angles_degrees": {"in the plane": 169.9, "across the plane": 165.9}, "electronic_permittivity_r2scan": 4.87, "share_of_exact_exchange": 0.205, "orbitals_of_the_edges_r2scan": {"valence": {"O 2p": 0.836, "Pb 6s": 0.15, "Pb 6p": 0.006}, "conduction": {"O 2s": 0.172, "O 2p": 0.174, "Sn 5s": 0.612, "Ba 6s": 0.011, "Pb 6s": 0.027}}, "gap_eV": {"r²SCAN": 1.965, "HSE06": 2.696, "dielectric-dependent hybrid": 3.028, "that hybrid with spin–orbit coupling": 3.025}, "structure_before_relaxing_A": {"symbols": ["O", "O", "O", "O", "O", "O", "O", "O", "O", "O", "O", "O", "Sn", "Sn", "Sn", "Sn", "Ba", "Pb", "Ba", "Pb"], "cell": [[5.801, 0.0, 0.0], [0.0, 5.801, 0.0], [0.0, 0.0, 8.203]], "positions": [[1.305225, 1.595275, -0.205096], [4.205725, 1.305225, 0.205096], [1.595275, 4.495775, -0.205096], [4.495775, 4.205725, 0.205096], [0.29002, 0.0, 2.05075], [2.61048, 2.9005, 2.05075], [1.305225, 1.595275, 4.306596], [4.205725, 1.305225, 3.896404], [1.595275, 4.495775, 4.306596], [4.495775, 4.205725, 3.896404], [-0.29002, 0.0, 6.15225], [3.19052, 2.9005, 6.15225], [0.0, 0.0, 0.0], [2.9005, 2.9005, 0.0], [0.0, 0.0, 4.1015], [2.9005, 2.9005, 4.1015], [2.9005, 0.0, 2.05075], [0.0, 2.9005, 2.05075], [2.9005, 0.0, 6.15225], [0.0, 2.9005, 6.15225]]}, "structure_after_relaxing_A": {"symbols": ["O", "O", "O", "O", "O", "O", "O", "O", "O", "O", "O", "O", "Sn", "Sn", "Sn", "Sn", "Ba", "Pb", "Ba", "Pb"], "cell": [[5.801, 0.0, 0.0], [0.0, 5.801, 0.0], [0.0, 0.0, 8.233284]], "positions": [[1.346088, 1.554399, 8.070616], [4.250444, 1.349955, 0.000765], [1.550556, 4.451045, 8.232518], [4.454912, 4.246601, 0.162667], [0.1122, 0.228698, 2.058321], [2.671036, 2.789172, 2.058321], [1.346088, 1.554399, 4.279309], [4.250444, 1.349955, 4.115876], [1.550556, 4.451045, 4.117407], [4.454912, 4.246601, 3.953974], [5.6888, -0.228698, 6.174963], [3.129964, 3.011828, 6.174963], [-0.0, 0.0, -0.0], [2.9005, 2.9005, -0.0], [-0.0, 0.0, 4.116642], [2.9005, 2.9005, 4.116642], [2.932734, -0.032411, 2.058321], [0.134153, 2.765682, 2.058321], [2.868266, 0.032411, 6.174963], [-0.134153, 3.035318, 6.174963]]}}], "superlattice": {"thicknesses_A": {"Ba₀.₅Pb₀.₅SnO₃": 22.6, "PbHfO₃": 26.8}, "atoms_held": [1, 3, 6, 8, 11, 14, 17, 20, 23, 26, 29, 31, 34, 36, 39, 42, 45, 48, 51, 53, 56, 59, 63, 66, 70, 73, 76, 79, 82, 85, 89, 92, 95, 98, 102, 105, 108, 111, 115, 118], "structure_before_relaxing_A": {"symbols": ["O", "O", "O", "O", "O", "O", "O", "O", "O", "O", "O", "O", "O", "O", "O", "O", "O", "O", "O", "O", "O", "O", "O", "O", "O", "O", "O", "O", "O", "O", "O", "O", "O", "Sn", "Sn", "Sn", "Sn", "Sn", "Sn", "Sn", "Sn", "Sn", "Sn", "Sn", "Ba", "Ba", "Ba", "Pb", "Pb", "Pb", "Ba", "Ba", "Pb", "Pb", "Pb", "O", "O", "O", "O", "O", "O", "O", "O", "O", "O", "O", "O", "O", "O", "O", "O", "O", "O", "O", "O", "O", "O", "O", "O", "O", "O", "O", "O", "O", "O", "O", "O", "O", "O", "O", "O", "O", "O", "O", "Hf", "Hf", "Hf", "Hf", "Hf", "Hf", "Hf", "Hf", "Hf", "Hf", "Hf", "Hf", "Hf", "Pb", "Pb", "Pb", "Pb", "Pb", "Pb", "Pb", "Pb", "Pb", "Pb", "Pb", "Pb", "Pb"], "cell": [[5.801, 0.0, 0.0], [0.0, 5.801, 0.0], [0.0, 0.0, 49.391686]], "positions": [[1.346088, 1.554399, 49.229018], [1.346088, 1.554399, 8.070616], [1.346088, 1.554399, 16.3039], [4.250444, 1.349955, 8.234049], [4.250444, 1.349955, 16.467333], [1.550556, 4.451045, 49.39092], [1.550556, 4.451045, 8.232518], [1.550556, 4.451045, 16.465802], [4.454912, 4.246601, 8.395951], [4.454912, 4.246601, 16.629235], [0.1122, 0.228698, 2.058321], [0.1122, 0.228698, 10.291605], [0.1122, 0.228698, 18.524889], [2.671036, 2.789172, 2.058321], [2.671036, 2.789172, 10.291605], [2.671036, 2.789172, 18.524889], [1.346088, 1.554399, 4.279309], [1.346088, 1.554399, 12.512593], [1.346088, 1.554399, 20.745877], [4.250444, 1.349955, 4.115876], [4.250444, 1.349955, 12.34916], [4.250444, 1.349955, 20.582444], [1.550556, 4.451045, 4.117407], [1.550556, 4.451045, 12.350691], [1.550556, 4.451045, 20.583975], [4.454912, 4.246601, 3.953974], [4.454912, 4.246601, 12.187258], [4.454912, 4.246601, 20.420542], [5.6888, 5.572302, 6.174963], [5.6888, 5.572302, 14.408247], [3.129964, 3.011828, 6.174963], [3.129964, 3.011828, 14.408247], [3.129964, 3.011828, 22.641531], [-0.0, -0.0, 0.0], [-0.0, -0.0, 8.233284], [-0.0, -0.0, 16.466568], [2.9005, 2.9005, 8.233284], [2.9005, 2.9005, 16.466568], [-0.0, -0.0, 4.116642], [-0.0, -0.0, 12.349926], [-0.0, -0.0, 20.58321], [2.9005, 2.9005, 4.116642], [2.9005, 2.9005, 12.349926], [2.9005, 2.9005, 20.58321], [2.932734, 5.768589, 2.058321], [2.932734, 5.768589, 10.291605], [2.932734, 5.768589, 18.524889], [0.134153, 2.765682, 2.058321], [0.134153, 2.765682, 10.291605], [0.134153, 2.765682, 18.524889], [2.868266, 0.032411, 6.174963], [2.868266, 0.032411, 14.408247], [5.666847, 3.035318, 6.174963], [5.666847, 3.035318, 14.408247], [5.666847, 3.035318, 22.641531], [1.266903, 1.6322, 24.42115], [1.266903, 1.6322, 32.651967], [1.266903, 1.6322, 40.882784], [4.167403, 1.2683, 24.97732], [4.167403, 1.2683, 33.208137], [4.167403, 1.2683, 41.438954], [4.167403, 1.2683, 0.278085], [1.633597, 4.5327, 24.42115], [1.633597, 4.5327, 32.651967], [1.633597, 4.5327, 40.882784], [4.534097, 4.1688, 24.97732], [4.534097, 4.1688, 33.208137], [4.534097, 4.1688, 41.438954], [4.534097, 4.1688, 0.278085], [0.370458, 0.03706, 26.756939], [0.370458, 0.03706, 34.987756], [0.370458, 0.03706, 43.218573], [2.530042, 2.93756, 26.756939], [2.530042, 2.93756, 34.987756], [2.530042, 2.93756, 43.218573], [1.266903, 1.6322, 29.092728], [1.266903, 1.6322, 37.323545], [1.266903, 1.6322, 45.554362], [4.167403, 1.2683, 28.536559], [4.167403, 1.2683, 36.767376], [4.167403, 1.2683, 44.998193], [1.633597, 4.5327, 29.092728], [1.633597, 4.5327, 37.323545], [1.633597, 4.5327, 45.554362], [4.534097, 4.1688, 28.536559], [4.534097, 4.1688, 36.767376], [4.534097, 4.1688, 44.998193], [5.430542, 5.76394, 22.641531], [5.430542, 5.76394, 30.872348], [5.430542, 5.76394, 39.103165], [5.430542, 5.76394, 47.333982], [3.270958, 2.86344, 30.872348], [3.270958, 2.86344, 39.103165], [3.270958, 2.86344, 47.333982], [0.0, -0.0, 24.699235], [0.0, -0.0, 32.930052], [0.0, -0.0, 41.160869], [2.9005, 2.9005, 24.699235], [2.9005, 2.9005, 32.930052], [2.9005, 2.9005, 41.160869], [2.9005, 2.9005, 0.0], [0.0, -0.0, 28.814643], [0.0, -0.0, 37.04546], [0.0, -0.0, 45.276277], [2.9005, 2.9005, 28.814643], [2.9005, 2.9005, 37.04546], [2.9005, 2.9005, 45.276277], [2.931259, 5.735397, 26.756939], [2.931259, 5.735397, 34.987756], [2.931259, 5.735397, 43.218573], [5.770241, 2.834897, 26.756939], [5.770241, 2.834897, 34.987756], [5.770241, 2.834897, 43.218573], [2.869741, 0.065603, 22.641531], [2.869741, 0.065603, 30.872348], [2.869741, 0.065603, 39.103165], [2.869741, 0.065603, 47.333982], [0.030759, 2.966103, 30.872348], [0.030759, 2.966103, 39.103165], [0.030759, 2.966103, 47.333982]]}, "structure_after_relaxing_A": {"symbols": ["O", "O", "O", "O", "O", "O", "O", "O", "O", "O", "O", "O", "O", "O", "O", "O", "O", "O", "O", "O", "O", "O", "O", "O", "O", "O", "O", "O", "O", "O", "O", "O", "O", "Sn", "Sn", "Sn", "Sn", "Sn", "Sn", "Sn", "Sn", "Sn", "Sn", "Sn", "Ba", "Ba", "Ba", "Pb", "Pb", "Pb", "Ba", "Ba", "Pb", "Pb", "Pb", "O", "O", "O", "O", "O", "O", "O", "O", "O", "O", "O", "O", "O", "O", "O", "O", "O", "O", "O", "O", "O", "O", "O", "O", "O", "O", "O", "O", "O", "O", "O", "O", "O", "O", "O", "O", "O", "O", "O", "Hf", "Hf", "Hf", "Hf", "Hf", "Hf", "Hf", "Hf", "Hf", "Hf", "Hf", "Hf", "Hf", "Pb", "Pb", "Pb", "Pb", "Pb", "Pb", "Pb", "Pb", "Pb", "Pb", "Pb", "Pb", "Pb"], "cell": [[5.801, 0.0, 0.0], [0.0, 5.801, 0.0], [0.0, 0.0, 49.391686]], "positions": [[1.551908, 1.342031, 49.210868], [1.346088, 1.554399, 8.070616], [1.38618, 1.510195, 16.287558], [4.250444, 1.349955, 8.234049], [4.286864, 1.388341, 16.505963], [1.352651, 4.276849, 49.269621], [1.550556, 4.451045, 8.232518], [1.515187, 4.416576, 16.431453], [4.454912, 4.246601, 8.395951], [4.416248, 4.280982, 16.631664], [0.15228, 0.18965, 2.073291], [0.1122, 0.228698, 10.291605], [0.158968, 0.201265, 18.529379], [2.721, 2.851044, 2.073104], [2.671036, 2.789172, 10.291605], [2.63195, 2.828688, 18.531473], [1.349889, 1.547573, 4.29001], [1.346088, 1.554399, 12.512593], [1.268643, 1.647564, 20.759145], [4.285283, 1.388231, 4.0421], [4.250444, 1.349955, 12.34916], [4.211367, 1.320006, 20.513987], [1.561306, 4.470066, 4.180948], [1.550556, 4.451045, 12.350691], [1.634618, 4.541787, 20.724968], [4.449068, 4.254666, 3.977392], [4.454912, 4.246601, 12.187258], [4.533038, 4.18645, 20.325518], [5.666477, 5.593639, 6.181936], [5.6888, 5.572302, 14.408247], [3.143383, 2.989552, 6.175605], [3.129964, 3.011828, 14.408247], [3.185638, 3.102461, 22.610729], [-0.004743, -0.014271, -0.010538], [0.0, 0.0, 8.233284], [0.002952, -0.004143, 16.467403], [2.9005, 2.9005, 8.233284], [2.888569, 2.901391, 16.467972], [0.004517, -0.012032, 4.125652], [0.0, 0.0, 12.349926], [-0.009684, 0.006882, 20.588668], [2.876198, 2.912978, 4.117544], [2.9005, 2.9005, 12.349926], [2.917389, 2.895879, 20.582614], [2.902521, 5.797677, 2.063039], [2.932734, 5.768589, 10.291605], [2.927792, 5.763044, 18.51887], [-0.021774, 2.695421, 2.123924], [0.134153, 2.765682, 10.291605], [0.079116, 2.75524, 18.501553], [2.872575, 0.039105, 6.177768], [2.868266, 0.032411, 14.408247], [5.661705, 3.035636, 6.183467], [5.666847, 3.035318, 14.408247], [5.742024, 2.996688, 22.548628], [1.248432, 1.665136, 24.450317], [1.266903, 1.6322, 32.651967], [1.258021, 1.632162, 40.885585], [4.166343, 1.270654, 24.851044], [4.167403, 1.2683, 33.208137], [4.156698, 1.258669, 41.412613], [4.502323, 1.597797, 0.189524], [1.704883, 4.603291, 24.51079], [1.633597, 4.5327, 32.651967], [1.618037, 4.520153, 40.89919], [4.564044, 4.152486, 24.924794], [4.534097, 4.1688, 33.208137], [4.520872, 4.175848, 41.420169], [4.222828, 4.501789, 0.095704], [0.354381, -0.06479, 26.741273], [0.370458, 0.03706, 34.987756], [0.312115, 0.128272, 43.225733], [2.591968, 3.032578, 26.7398], [2.530042, 2.93756, 34.987756], [2.542197, 2.814355, 43.215894], [1.289183, 1.620321, 29.067377], [1.266903, 1.6322, 37.323545], [1.197967, 1.686841, 45.482979], [4.192446, 1.290069, 28.570671], [4.167403, 1.2683, 36.767376], [4.110581, 1.209648, 45.051478], [1.650366, 4.543182, 29.061474], [1.633597, 4.5327, 37.323545], [1.672367, 4.571013, 45.489627], [4.549025, 4.163841, 28.537856], [4.534097, 4.1688, 36.767376], [4.559787, 4.130286, 45.101964], [5.56276, 5.638607, 22.61687], [5.458015, 5.697729, 30.865833], [5.430542, 5.76394, 39.103165], [5.495849, 5.968632, 47.339793], [3.270118, 2.95503, 30.869805], [3.270958, 2.86344, 39.103165], [3.174767, 2.750091, 47.327247], [0.002274, 0.024267, 24.687357], [0.0, 0.0, 32.930052], [-0.007699, -0.016613, 41.149523], [2.878923, 2.865655, 24.686766], [2.9005, 2.9005, 32.930052], [2.913742, 2.915826, 41.153763], [2.90436, 2.929084, -0.006626], [-0.014169, 0.027857, 28.809293], [0.0, 0.0, 37.04546], [0.017431, -0.046796, 45.276032], [2.905641, 2.875223, 28.819425], [2.9005, 2.9005, 37.04546], [2.892263, 2.914629, 45.272214], [2.843841, 5.605058, 26.717516], [2.931259, 5.735397, 34.987756], [2.949825, 5.850221, 43.217612], [5.734206, 2.963522, 26.736522], [5.770241, 2.834897, 34.987756], [5.846647, 2.720237, 43.240468], [2.866953, -0.121265, 22.628183], [2.846093, -0.016435, 30.854698], [2.869741, 0.065603, 39.103165], [2.948041, 0.108522, 47.338478], [0.010085, 3.015636, 30.861069], [0.030759, 2.966103, 39.103165], [-0.017777, 2.734655, 47.389069]]}}, "run_times": ["r²SCAN relaxation of a strained layer in the DFT code, 4 runs (20 atoms): 36 to 153 s each on 16 vCPUs (AMD EPYC, Intel Xeon).", "r²SCAN bands and permittivity of a strained layer in the DFT code, 2 runs (20 atoms): 166 to 187 s each on 16 vCPUs (Intel Xeon).", "r²SCAN, HSE06, dielectric-dependent hybrid and spin–orbit levels of a strained layer in the DFT code, 2 runs (20 atoms): 121 to 255 s each on 16 vCPUs (AMD EPYC, Intel Xeon).", "r²SCAN relaxation of the superlattice (120 atoms): 549 s on 16 vCPUs (Intel Xeon)."]}